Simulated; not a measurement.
{"formula": "C10H6F4I2N2S", "space_group": "P-1", "property": "relaxed structure and formation energy", "method": {"name": "r²SCAN+rVV10", "program": "dft", "known_error": "On molecular and organic crystals with hydrogen in our tests, none with a Hubbard U, it put 14 formation energies 0.1 eV per atom below their measured enthalpies, and made volumes 5% too small, on average. Its competing phases and elements may have used any of our builds. Put on one zero, their energies agreed within 0.13 meV per atom in nine of ten, but about one magnetic run in fifty ended in another state."}, "notes": ["The values with spin–orbit coupling rest on a further run, with no atom moved. All the others leave it out.", "The hull is built from a list of measured and predicted phases of these elements, in the same method. Most of those were relaxed by a learned potential and then loosely by DFT, which in a few left the potential's cell as it was.", "The formation energy leaves out zero-point energy, which matters with so much hydrogen, and in our tests those of compounds rich in N–H bonds lay 0.06 to 0.19 eV per atom below their measured enthalpies.", "The cohesive energy is relative to free atoms, and not to free molecules.", "An organic compound can lie far above the hull and still keep, since its bonds change only over high barriers.", "The groups are judged by their atoms' distances, and leave out bonds to metals.", "A label such as C1 counts that element's sites, in the structure's order.", "The formation energy is relative to graphite, H₂ molecules, N₂ molecules, orthorhombic S₈, solid I₂ and F₂ molecules.", "Our list of phases has no other structure of this formula, so none was compared.", "In a crystal of molecules, the gap in r²SCAN+rVV10 was typically 35 to 45% narrower than by G₀W₀ in our tests."], "values": {"formation_energy_eV_per_atom": -0.284, "energy_above_hull_meV_per_atom": 338, "cohesive_energy_eV_per_atom": 4.69, "band_gap_eV": 2.42, "gap_is_direct": true, "least_direct_gap_eV": 2.42, "density_g_per_cm3": 2.61, "volume_Å3_per_atom": 13.14, "magnetic_order": "none", "formation_energy_with_spin_orbit_eV_per_atom": -0.283, "band_gap_with_spin_orbit_eV": 2.44, "least_direct_gap_with_spin_orbit_eV": 2.44, "covalent_groups_of_non_metals_per_formula_unit": {"C6F4I2": 1, "C4H6N2S": 1}, "dimensions_of_bonding": 0, "is_polar": false, "nearest_neighbours_Å": {"H–N": 1.03, "C–H": 1.08, "C–F": 1.33, "C–C": 1.35, "C–N": 1.35, "C–S": 1.7, "C–I": 2.09}, "neighbours": {"C1, C3, C5 and C8": "1 F at 1.33 to 1.34 Å and 2 C at 1.38 to 1.39 Å", "C2 and C4": "2 C at 1.39 to 1.40 Å (119° apart) and 1 I at 2.09 to 2.12 Å", "C6 and C7": "1 H at 1.08 Å, 1 C at 1.35 Å and 1 N at 1.37 to 1.38 Å (C–C–N 107°)", "C9": "2 N at 1.35 and 1.36 Å (106° apart) and 1 S at 1.70 Å", "C10": "3 H at 1.09 Å and 1 N at 1.45 Å", "H1, H2, H4, H5 and H6": "1 C at 1.08 to 1.09 Å", "H3": "1 N at 1.03 Å, facing 1 S at 2.28 Å (N–H···S 173°)", "N1": "1 H at 1.03 Å and 2 C at 1.35 and 1.37 Å (C–N–C 111°)", "N2": "3 C (1 at 1.36, 1 at 1.38 and 1 at 1.45 Å)", "S": "1 C at 1.70 Å", "I1 and I2": "1 C at 2.09 to 2.12 Å", "F1, F2, F3 and F4": "1 C at 1.33 to 1.34 Å"}, "lowest_mixture_of_other_formulas": [{"formula": "NH4(HF)3F", "space_group": "R3c", "share_of_atoms": 0.411, "formation_energy_eV_per_atom": -1.365, "structure_is_from": "the Materials Project"}, {"formula": "C", "share_of_atoms": 0.394}, {"formula": "I2", "share_of_atoms": 0.08}, {"formula": "N2", "space_group": "P4_2/mnm", "share_of_atoms": 0.046, "formation_energy_eV_per_atom": -0.047, "structure_is_from": "the Materials Project"}, {"formula": "S", "share_of_atoms": 0.04}, {"formula": "CF4", "space_group": "C2/c", "share_of_atoms": 0.029, "formation_energy_eV_per_atom": -2.036, "structure_is_from": "the Materials Project"}], "energy_above_that_mixture_meV_per_atom": 338}, "structure": {"cell": {"a": 7.373, "b": 7.979, "c": 11.356, "alpha": 83.49, "beta": 83.29, "gamma": 84.8}, "sites": [["C", "2i", 0.0332, 0.2977, 0.2971], ["C", "2i", 0.0685, 0.2627, 0.5064], ["C", "2i", 0.0948, 0.8151, 0.4742], ["C", "2i", 0.1334, 0.3204, 0.3895], ["C", "2i", 0.1301, 0.7797, 0.6819], ["C", "2i", 0.1493, 0.7835, 0.0473], ["C", "2i", 0.1845, 0.9216, 0.0974], ["C", "2i", 0.1958, 0.8358, 0.5664], ["C", "2i", 0.4435, 0.7521, 0.0832], ["C", "2i", 0.4601, 0.0205, 0.1727], ["H", "2i", 0.0247, 0.7486, 0.0191], ["H", "2i", 0.0971, 1.0307, 0.1211], ["H", "2i", 0.3278, 0.568, 0.0027], ["H", "2i", 0.3964, 0.1472, 0.1518], ["H", "2i", 0.3968, 0.9864, 0.8642], ["H", "2i", 0.4527, 0.9894, 0.2691], ["N", "2i", 0.3097, 0.6814, 0.0389], ["N", "2i", 0.3661, 0.9017, 0.1188], ["S", "2i", 0.3368, 0.3287, 0.9085], ["I", "2i", 0.1991, 0.2868, 0.6592], ["I", "2i", 0.3709, 0.4483, 0.3448], ["F", "2i", 0.0882, 0.3519, 0.1837], ["F", "2i", 0.1608, 0.8767, 0.3647], ["F", "2i", 0.2229, 0.7982, 0.7728], ["F", "2i", 0.352, 0.9101, 0.5435]], "relaxed_in": "r²SCAN+rVV10", "before_relaxation": {"source": "a measured one from the Crystallography Open Database", "space_group": "P-1", "cell": {"a": 7.498, "b": 8.191, "c": 11.651, "alpha": 83.25, "beta": 84.69, "gamma": 86.14}, "sites": [["C", "2i", 0.028, 0.2922, 0.3012], ["C", "2i", 0.065, 0.2665, 0.5034], ["C", "2i", 0.0946, 0.8106, 0.4781], ["C", "2i", 0.1275, 0.3196, 0.39], ["C", "2i", 0.1304, 0.7848, 0.6786], ["C", "2i", 0.1516, 0.7664, 0.0463], ["C", "2i", 0.1846, 0.8994, 0.0962], ["C", "2i", 0.1935, 0.8354, 0.5673], ["C", "2i", 0.4397, 0.7425, 0.0846], ["C", "2i", 0.4539, 0.0038, 0.1728], ["H", "2i", 0.0395, 0.7426, 0.0201], ["H", "2i", 0.0999, 0.9886, 0.1129], ["H", "2i", 0.3221, 0.5741, 0.0097], ["H", "2i", 0.4003, 0.1127, 0.1554], ["H", "2i", 0.4222, 0.9984, 0.8567], ["H", "2i", 0.4464, 0.9773, 0.2555], ["N", "2i", 0.3084, 0.671, 0.0398], ["N", "2i", 0.362, 0.8845, 0.1193], ["S", "2i", 0.3457, 0.331, 0.904], ["I", "2i", 0.1974, 0.2951, 0.6515], ["I", "2i", 0.3628, 0.4433, 0.3459], ["F", "2i", 0.0825, 0.342, 0.19], ["F", "2i", 0.1577, 0.868, 0.3694], ["F", "2i", 0.2244, 0.8075, 0.767], ["F", "2i", 0.3472, 0.9106, 0.5456]]}}, "measured": ["Measured at 298 K: a = 7.498 Å, b = 8.191 Å, c = 11.651 Å, α = 83.25°, β = 84.69° and γ = 86.14° (Jay et al., Crystal Growth & Design, 2001; COD 4505857). The relaxed volume is 7.0% smaller. In the measured cell, the relaxed fractional coordinates put every atom but H within 0.19 Å of its measured place, and every H within 0.37 Å. A measured place of H is often rough, above all where it was found with X-rays, which hardly see H and put it too near the atom that it is bonded to."], "notes_on_the_results": {"notes": ["DFT reaches this structure both by itself and after a learned potential has taken the relaxation's first steps. No distortion of lower symmetry was looked for, except any that an order of spins or orbitals brings, so the crystal may be unstable against one.", "Its volume ends 7% smaller than in the measured structure from which it began. The calculation leaves out thermal and zero-point expansion.", "The strongest bonds, judged by their lengths, form separate C₄H₆N₂S and C₆I₂F₄ groups, and the shortest contact between those is H–S at 2.28 Å. That joins two of one kind of part, and not parts of different kinds. Between atoms other than H it is F–F at 2.75 Å.", "No moments survive from a start with parallel spins.", "The band gap is direct, at Γ."]}, "run_times": {"relaxation_and_ground_state": ["The learned potential PET-MAD, first guess at the structure, which DFT may not use (50 atoms): 23 s on 4 vCPUs (Intel Xeon).", "r²SCAN+rVV10 single point, 3 runs (50 atoms): from 6 s (12 k-points) to 32 s (18 k-points, spin-polarised) on 16 vCPUs, summing to 65 s.", "r²SCAN+rVV10 relaxation, 3 runs (50 atoms): from 38 s (12 k-points, 10 steps) to 66 s (18 k-points, 12 steps) on 16 vCPUs (Intel Xeon), summing to 2.5 min.", "r²SCAN+rVV10 single point with band energies, 2 runs (50 atoms, 18 k-points): 23 s (bands at 7 k-points) and 52 s (bands at 94 k-points) on 16 vCPUs (Intel Xeon).", "r²SCAN+rVV10+SOC single point with band energies (50 atoms, 12 k-points, bands at 13 k-points): 43 s on 16 vCPUs (Intel Xeon).", "Together these used 90 vCPU-minutes."]}}